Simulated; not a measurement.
{"material": "amorphous Hf₉₀Al₁₀ oxynitride with 14% N", "nominal_atomic_percent": {"Al": 3.54, "Hf": 31.89, "N": 9.04, "O": 55.53}, "how_its_cells_were_made": "The learned potential PET-MAD-S 1.6 cooled 6 melts of about 99 atoms (starting temperature 4400 to 4500 K) at 97 to 99 K/ps, with its pressure corrected to DFT's, to 45% of their starting temperature, and then to 300 K in a few ps. VASP, in r²SCAN+rVV10 without spin, then relaxed each glass's atoms and volume at 0 K. Springs kept the hot anions from pairing. So fast a quench leaves more disorder than a real glass has, and the composition may really crystallise or unmix.", "cell": "Number 5 of 6. One cell's values scatter about the glass's.", "atoms_in_the_cell": {"Al": 3, "Hf": 32, "N": 9, "O": 55}, "structure": {"method": "A learned potential's quench, last relaxed in r²SCAN+rVV10 by our DFT code.", "cubic_cell_side_angstrom": 10.804, "positions_angstrom": {"Al": [[5.77, 5.16, 4.8], [6.29, 4.85, 7.94], [2.24, 8.93, 0.05]], "Hf": [[2.32, 10.65, 2.86], [1.73, 7.08, 8.23], [5.38, 1.77, 7.14], [5.1, 7.95, 2.36], [4.77, 10.19, 5.0], [8.38, 3.33, 4.7], [3.25, 5.09, 3.1], [2.31, 3.8, 8.16], [10.33, 1.7, 7.37], [0.64, 7.69, 3.6], [10.42, 10.8, 4.75], [2.15, 10.43, 7.78], [7.78, 10.34, 3.03], [9.09, 6.1, 6.64], [10.05, 10.08, 0.95], [0.83, 2.72, 2.63], [1.26, 1.78, 10.45], [7.33, 8.01, 10.15], [8.64, 2.35, 1.65], [9.61, 6.93, 1.12], [4.92, 9.78, 9.64], [8.3, 7.34, 3.9], [1.5, 5.44, 0.35], [5.04, 2.64, 10.36], [7.02, 5.1, 1.08], [4.33, 6.52, 10.35], [0.93, 5.01, 5.46], [5.29, 7.52, 7.35], [7.82, 9.7, 6.85], [5.68, 2.19, 3.28], [9.42, 4.52, 9.46], [2.46, 1.86, 5.56]], "N": [[6.5, 8.92, 8.4], [3.77, 7.96, 8.61], [8.24, 6.14, 2.33], [10.33, 6.74, 5.02], [9.67, 8.47, 2.73], [9.13, 8.6, 10.75], [3.68, 0.32, 6.58], [6.75, 8.56, 3.24], [2.08, 5.51, 7.0]], "O": [[3.74, 1.18, 4.02], [4.83, 8.38, 5.68], [5.97, 0.2, 3.6], [1.0, 0.47, 6.26], [1.21, 9.54, 4.22], [7.05, 3.69, 2.64], [2.05, 1.34, 1.51], [6.33, 0.1, 6.3], [2.85, 5.4, 9.51], [8.01, 3.54, 0.13], [5.86, 6.22, 8.97], [2.05, 4.03, 1.69], [7.56, 5.35, 4.89], [4.68, 3.9, 4.0], [8.28, 0.4, 1.12], [3.17, 2.67, 9.9], [5.47, 5.55, 6.51], [3.84, 9.37, 3.2], [6.24, 9.46, 0.23], [2.12, 6.28, 4.19], [8.18, 6.09, 10.42], [7.79, 1.64, 3.44], [5.3, 0.9, 9.08], [9.76, 4.31, 5.88], [9.99, 0.36, 2.85], [0.21, 0.11, 10.28], [8.59, 9.89, 4.89], [0.83, 3.8, 9.61], [10.36, 6.1, 8.24], [3.92, 8.49, 0.44], [9.37, 2.7, 8.68], [10.54, 2.39, 0.89], [1.24, 8.75, 7.37], [3.35, 6.18, 1.37], [1.4, 1.47, 8.42], [7.86, 7.7, 6.3], [5.0, 6.28, 3.54], [9.37, 10.69, 7.45], [10.35, 5.17, 0.35], [1.07, 3.12, 6.58], [6.01, 6.95, 0.76], [1.21, 1.26, 3.97], [5.33, 1.89, 1.37], [5.81, 3.29, 8.49], [2.78, 10.29, 9.77], [3.71, 2.93, 6.85], [1.96, 3.69, 4.21], [5.19, 4.55, 0.19], [9.54, 1.75, 5.48], [9.79, 3.36, 3.15], [1.37, 9.46, 1.48], [1.44, 7.46, 10.26], [6.51, 2.78, 5.6], [0.74, 6.61, 1.91], [8.01, 4.94, 7.92]]}}, "density": {"method": "The volume that VASP's r²SCAN+rVV10 gave after the learned potential's quench.", "known_error": "It was 4% from the measured density (root mean square) in 45 oxide glasses and dense films.", "g_per_cm3": 8.95}, "thermal_conductivity": {"method": "Calculated by the harmonic theory of Allen and Feldman, in r²SCAN+rVV10 without spin, by our plane-wave PAW DFT code. That relaxed the cell's atoms again at its volume, to 0.003 eV/Å, and found its force constants by perturbation theory, at 500 eV and Γ. They were interpolated to 4×4×4 wavevectors, with the long-ranged forces of the Born charges. A mode's diffusivity sums its couplings to the others by the heat flux, and we gave that sum's delta function a Gaussian's standard deviation of 1.2 meV, which is four spacings of the lower half of the modes. The modes have Bose–Einstein statistics, and the structure is frozen at every temperature. Anharmonicity, the long free paths of sound waves, any electrons' heat and a film's interfaces are left out.", "known_error": "It usually reads low, and it failed its check on films. For about 55 bulk oxide glasses at room temperature, it gave a median 0.8 of the measured value, and 0.65 to 1.1 for eight in ten. About a quarter of those were measured as diffusivities, which we multiplied by our own heat capacities. For 19 oxide and nitride films the median was 0.8 too, but that range was 0.5 to 1.6, and it predicted the changes between one laboratory's films no better than assuming none. In–Zn and In–Ga–Zn oxides read 0.45 to 0.75, and no oxide of Hf or Zr could be checked. Other temperatures are nearly unchecked, and the cold values can be much lower still, as Si₃N₄'s was at 100 K.", "at_300_k_w_per_m_k": 0.749, "along_x_y_and_z_at_300_k_w_per_m_k": [0.719, 0.785, 0.742], "by_temperature_w_per_m_k": {"100 K": 0.367, "150 K": 0.501, "200 K": 0.607, "250 K": 0.689, "300 K": 0.749, "400 K": 0.826, "500 K": 0.87, "600 K": 0.897}}, "dielectric_response": {"method": "Perturbation theory in r²SCAN+rVV10 by our DFT code, on a shifted 2×2×2 mesh, with the ions' part from the harmonic modes at Γ. One soft mode can dominate that part in a cell.", "known_error": "These weren't themselves checked against measurements. In 356 oxide cells both constants were a median 2% above those of a method in VASP, whose static constant erred by about 25% against measured oxides. That one was 1.6 to 1.8 times too high for five of nine films with much La or Zr, and only 0.4 to 0.6 of the four highest measured constants, those of Nb₂O₅, SrTa₂O₆, LaLuO₃ and a bismuth borate.", "electronic_dielectric_constant": 4.56, "static_dielectric_constant": 18.2, "mean_born_charges_e": {"Al": 3.08, "Hf": 4.78, "N": -3.0, "O": -2.46}}, "run_times": ["r²SCAN+rVV10 relaxation, perturbation theory with a field and Allen–Feldman sums in our DFT code (99 atoms): 862 s on 16 vCPUs (AMD EPYC)."]}